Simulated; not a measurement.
{"formula": "Ca5Mg2", "space_group": "R-3m", "property": "optical response and colour of a metal", "method": {"name": "r²SCAN", "program": "dft", "known_error": "In our tests on 21 metals, its reflectance near 633 nm missed the measured one by 4 percentage points in the median, but by 19 to 28 in copper, TiN and AuAl₂, and in an earlier test by 38 in VN."}, "notes": ["The spectrum is that of independent particles, without local fields or spin–orbit coupling. The free electrons' damping isn't calculated, but taken as 0.1 eV. The transitions between bands are smeared by 0.1 eV, and their lifetimes, which would smooth peaks and dips, are left out.", "A reflectance is a flat surface's at normal incidence, and the colour is that of its mirror reflection in daylight. They and ε are means over polarisations. The film is free-standing and has that mean ε, and the sunlight is AM1.5G. The sphere is far smaller than the wavelength, and a value for a range is a mean over photon energy.", "The lowest plasmon is taken as the first energy at which ε₁ rises through zero with an ε₂ under 2, or under 5 if that zero is sharp. The strongest peak of energy loss can lie far higher. Over 8 eV ε₁ often grazes zero, so the plasmon can be many eV wide, and another zero could have counted. Its energy hasn't been tested against measurement."], "structure": {"cell": {"a": 5.87, "c": 25.391}, "sites": [["Ca", "3a", 0, 0, 0], ["Ca", "6c", 0, 0, 0.1456], ["Ca", "6c", 0, 0, 0.4164], ["Mg", "6c", 0, 0, 0.2793]], "relaxed_in": "r²SCAN", "starting_structure": "a calculated one from the Alexandria database"}, "values": {"unscreened_plasma_energy_of_free_electrons_eV": 3.43, "least_unscreened_plasma_energy_over_polarisations_eV": 3.23, "polarisation_of_plasmon_and_onset": "along c", "lowest_plasmon_eV": 9.12, "interband_onset_eV": null, "reflectance_percent": {"450 nm": 56, "550 nm": 71, "633 nm": 75, "650 nm": 76}, "permittivity_at_633_nm": {"ε1": -8.5, "ε2": 4.8}, "interband_ε2": {"0.5 eV": 83, "0.75 eV": 40, "1 eV": 18, "1.25 eV": 9.4, "1.5 eV": 7.7, "2 eV": 4.6, "3 eV": 3.2, "5 eV": 2.8}, "plasmonic_quality_−ε1/ε2_at_633_nm": 1.8, "colour_CIELAB": {"L*": 87, "a*": -2, "b*": 11, "C*": 11}, "sunlight_absorbed_by_an_opaque_piece_percent": 25, "daylight_through_a_10_nm_film_percent": 58, "width_of_hyperbolic_range_eV": 0.0, "absorption_of_a_small_sphere_in_water_um2_per_um3": {"400 to 700 nm": 60, "700 to 1350 nm": 4.9}, "mean_interband_ε2_from_800_to_2500_nm": 27}, "ground_state": {"method": "r²SCAN", "program": "dft", "energy_above_hull_meV_per_atom": 40, "magnetic_order": "none"}, "notes_on_the_results": {"notes": ["The free electrons' plasma energy is 3.43 eV (3.2 across c and 3.8 along c). The plasmon is given for light polarised along c, where the crystal conducts best. With the transitions between bands, the lowest plasmon lies at 9.12 eV, where that polarisation's ε₁ rises through zero and ε₂, with the free electrons' part, is 0.20.", "Up to 8 eV, the mean ε₂ of the transitions between bands has a local peak of 3.0 at 4.3 eV. For light polarised along c, the ε₂ of the transitions between bands is already over 1 at 0.3 eV, the lowest energy that is looked at, so no onset is given. A clear window, in which it stays under 1 just above the plasmon, is looked for only where the plasmon lies under 5 eV.", "At 633 nm, by axis, ε is −8.0 + 5.6i across c and −9.5 + 3.2i along c. Depending on the polarisation, it reflects 70% across c and 83% along c, a contrast of 13 points.", "Between 0.5 and 5 eV, a small sphere of it in water absorbs with its most prominent peak at 3.27 eV, where its cross-section for each volume is 112 μm² per μm³ and ε is −2.7 + 2.6i for the polarisation that absorbs most. The sphere's plasmon needs ε₁ near −3.5 and a small ε₂."]}, "run_times": {"this_property": ["r²SCAN single point with independent-particle optics (7 atoms, 256 k-points, 128 bands, k·p interpolation between the k-points): 65 s on 4 vCPUs (AMD EPYC)."]}}